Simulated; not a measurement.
{"formula": "Cs2RbPuF6", "space_group": "Fm-3m", "property": "magnetic ground state among collinear orders", "method": {"name": "r²SCAN+U (U = 1 eV on Pu)", "program": "dft", "known_error": "Our tests don't give its error for the magnetic order of a compound of Np or Pu, and it can choose the wrong order, or give one to a crystal that really has none."}, "notes": ["The moments are spins alone, and a site's is that within a sphere whose radius is about 0.4 of its atom's shortest bond.", "The values with spin–orbit coupling rest on a further run, with no atom moved and the spins started along c. All the others leave it out. A small change in an actinide's spin doesn't show that the coupling matters little.", "The moments on plutonium are the spins alone, without the orbital moment, which opposes the spin and is usually as large or larger. The real moments on plutonium, and their order, may be quite different, or they may vanish. With five 5f electrons plutonium's real moment is about 1 μB at most, and with six it is zero, so a larger spin here doesn't mean a larger real moment.", "With spin–orbit coupling a gap in r²SCAN+U is usually too narrow, so it needn't be nearer the real one than the gap without."], "caution": "Some of these results are doubtful; see the notes after them.", "values": {"magnetic_order": "ferromagnetic", "kind_of_order_is_decided_in_this_method": false, "net_moment_μB_per_formula_unit": 5.0, "magnetisation_T": 0.24, "site_moments_μB": {"Pu": 4.35}, "with_spin_orbit": {"sizes_of_spin_moments_μB": {"Pu": 4.2}, "net_spin_moment_μB_per_formula_unit": 4.86}, "without_it_on_the_same_k_points": {"sizes_of_spin_moments_μB": {"Pu": 4.35}, "net_spin_moment_μB_per_formula_unit": 5.0}, "list_of_orders": [{"order": "spins opposed in none of the Pu–Pu pairs at 6.95 Å and all at 6.99 Å", "energy_meV_per_magnetic_atom": -0.1}, {"order": "parallel spins", "energy_meV_per_magnetic_atom": 0}, {"order": "spins opposed in all of the Pu–Pu pairs at 6.95 Å and half at 6.99 Å", "energy_meV_per_magnetic_atom": 0.1}, {"order": "spins opposed in half of the Pu–Pu pairs at 6.95 Å and half at 6.99 Å", "energy_meV_per_magnetic_atom": 0.2}]}, "structure": {"cell": {"a": 9.864}, "sites": [["Cs", "8c", 0.25, 0.25, 0.25], ["Rb", "4a", 0, 0, 0], ["Pu", "4b", 0.5, 0.5, 0.5], ["F", "24e", 0.2692, 0, 0]], "relaxed_in": "r²SCAN+U (U = 1 eV on Pu)", "starting_structure": "a calculated one from the Alexandria database"}, "ground_state": {"method": "r²SCAN+U", "program": "dft", "energy_above_hull_meV_per_atom": 37}, "notes_on_the_results": {"notes": ["By their coarse meshes of k-points, the list's energies can be several meV off.", "The lowest orders that were compared lie within 1 meV per magnetic atom of each other, so in this method the crystal would order only below about 10 K, if at all, unless other pairs of spins couple more strongly.", "The magnetic order is undecided, since the lowest states are too close to rank with confidence. One of them has opposed spins and no net moment, and the values are for another.", "This is the lowest state found from four collinear starts. The list's distances and energies, per Pu, are from rougher runs with fewer k-points, on the structure relaxed from parallel spins. With the full k-points, and relaxed only where that promised a gain, the best other state lies within 0.1 meV per Pu of it.", "An order of the f orbitals strains the crystal by up to 0.6% and shifts atoms by up to 0.01 Å, which is averaged out in the structure that is given. Before that averaging, Pu has 6 F (4 at 2.26 and 2 at 2.31 Å).", "The electrons with a U may settle in several states, and this is the lowest that a search found in this cell. The orbitals with a U have less symmetry than the starting structure, and the atoms were free to follow. A run that starts from free atoms' orbitals, with high parallel spins, ends instead in a metal. That lies 90 meV per atom above the lowest state that a search of the orbitals finds, with both on a starting guess that a learned potential had relaxed and DFT hadn't."]}}